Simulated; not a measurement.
{"formula": "C8H12Cl2N2O2", "space_group": "P-1", "property": "band gap", "method": {"name": "HSE06, without phonons or spin–orbit coupling, but for the values that name the coupling", "program": "dft", "known_error": "In our tests on crystals of molecules or rare-gas atoms, HSE06's gap was 2 to 4.6 eV narrower than our G₀W₀'s and 3.8 narrower than one measured band gap, though 0.3 above one edge of absorption."}, "notes": ["Coordinates of k are in the reciprocal axes of the conventional cell."], "values": {"band_gap_eV": 5.11, "gap_type": "direct", "valence_top_at": "zone-boundary point k = (0, 0, 0.5)", "conduction_bottom_at": "zone-boundary point k = (0, 0, 0.5)", "least_direct_gap_eV": 5.11, "band_gap_with_spin_orbit_eV": 5.11}, "structure": {"cell": {"a": 6.326, "b": 9.071, "c": 9.323, "alpha": 68.96, "beta": 87.85, "gamma": 81.79}, "sites": [["C", "2i", 0.0351, 0.4789, 0.3557], ["C", "2i", 0.0715, 0.077, 0.2487], ["C", "2i", 0.1082, 0.8504, 0.9987], ["C", "2i", 0.1316, 0.3541, 0.5051], ["C", "2i", 0.2175, 0.9586, 0.0553], ["C", "2i", 0.2529, 0.9811, 0.3584], ["C", "2i", 0.3572, 0.4232, 0.671], ["C", "2i", 0.3789, 0.5132, 0.7773], ["H", "2i", 0.006, 0.4214, 0.2758], ["H", "2i", 0.0244, 0.2642, 0.5539], ["H", "2i", 0.0348, 0.7648, 0.0955], ["H", "2i", 0.1501, 0.5627, 0.3062], ["H", "2i", 0.2228, 0.7849, 0.9456], ["H", "2i", 0.2158, 0.9881, 0.4705], ["H", "2i", 0.286, 0.2954, 0.4846], ["H", "2i", 0.301, 0.0381, 0.9599], ["H", "2i", 0.2904, 0.8572, 0.3677], ["H", "2i", 0.2901, 0.6327, 0.741], ["H", "2i", 0.3339, 0.8859, 0.1445], ["H", "2i", 0.4527, 0.4831, 0.2085], ["O", "2i", 0.0604, 0.8302, 0.7131], ["O", "2i", 0.4824, 0.6547, 0.359], ["N", "2i", 0.0591, 0.0559, 0.1133], ["N", "2i", 0.1609, 0.4311, 0.6144], ["Cl", "2i", 0.2858, 0.4036, 0.9655], ["Cl", "2i", 0.4942, 0.0685, 0.2971]], "relaxed_in": "r²SCAN+rVV10", "starting_structure": "a measured one from the Crystallography Open Database"}, "ground_state": {"method": "r²SCAN+rVV10", "program": "dft", "energy_above_hull_meV_per_atom": 273, "band_gap_eV": 4.05, "magnetic_order": "none"}, "notes_on_the_results": {"notes": ["The valence bands are as high at Γ, to within 0.01 eV.", "Spin–orbit coupling doesn't change the gap in r²SCAN on this structure, and so is taken not to change HSE06's.", "The remaining notes are on the crystal's structure and ground state.", "Its volume ends 9% smaller than in the measured structure from which it began. The calculation leaves out thermal and zero-point expansion."]}, "run_times": {"this_property": ["HSE06 single point with band energies (52 atoms, 12 k-points, bands at 6 k-points): 17 s on 16 vCPUs (AMD EPYC).", "r²SCAN single point, 2 runs (52 atoms): 6 s (24 k-points) and 13 s (80 k-points) on 16 vCPUs (AMD EPYC).", "r²SCAN single point with band energies, 2 runs (52 atoms, 24 k-points): 10 s (bands at 14 k-points) and 18 s (bands at 84 k-points) on 16 vCPUs (AMD EPYC).", "r²SCAN+SOC single point with band energies (52 atoms, 24 k-points, with a search for the band edges over many further k-points): 45 s on 16 vCPUs (Intel Xeon).", "Together these used 29 vCPU-minutes.", "Of these, the runs added for a study of the band edges with spin–orbit coupling (methods run: r²SCAN, r²SCAN+SOC) used 25 vCPU-minutes.", "A calculation may also rest on runs that weren't added for it."]}}